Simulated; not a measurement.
{"formula": "HgPuBr6", "space_group": "C2/m", "property": "magnetic ordering temperature, exchange couplings and magnons", "method": {"name": "r²SCAN+rVV10 fit to collinear orders' energies, with a classical Monte Carlo", "program": "The DFT code and UppASD 6.0.2", "known_error": "Our tests had too few crystals with such spins to give its error."}, "notes": ["These values belong to the calculated collinear order, which may well not be the real one, and another order would have others.", "The couplings are from the energies of collinear orders, with the relaxed crystal held. 16 runs were made, in cells of up to 32 atoms. The k-meshes have 20 to 50 points.", "The Curie–Weiss temperature is much rougher than an ordering temperature, and can have the wrong sign where couplings compete.", "With the same couplings, quantum spins S would have mean-field and Curie–Weiss temperatures (S + 1)/S times as large as these classical ones.", "The remaining notes are on the crystal's structure and ground state.", "A partly filled 5f shell has several states in r²SCAN, and a calculation can end in one that is up to 0.1 eV per atom above the lowest, with another gap and another ranking of the magnetic orders.", "r²SCAN puts the filled 5f levels of plutonium too high and the empty ones too low, so the real gap may be much wider than r²SCAN's, as it was by 1.5 to 2 eV in our tests of three dioxides.", "r²SCAN+rVV10 can choose the wrong magnetic order, or give one to a crystal that really has none."], "caution": "Some of these results are doubtful; see the notes after them.", "structure": {"cell": {"a": 6.926, "b": 11.573, "c": 6.927, "beta": 110.44}, "sites": [["Hg", "2a", 0, 0, 0], ["Pu", "2d", 0, 0.5, 0.5], ["Br", "4i", 0.2618, 0, 0.7378], ["Br", "8j", 0.2454, 0.1679, 0.2455]], "relaxed_in": "r²SCAN+rVV10", "starting_structure": "a calculated one from the Alexandria database"}, "values": {"curie_temperature_K": null}, "ground_state": {"method": "r²SCAN+rVV10", "program": "dft", "energy_above_hull_meV_per_atom": 48, "magnetic_order": "ferromagnetic", "kind_of_order_is_decided_in_this_method": false}, "notes_on_the_results": {"notes": ["Because of the f moments of Pu, none of the figures below is given as a value.", "They are fitted to E = −Σ J e·e over pairs of unit vectors, so a positive J favours parallel spins. There are 5 couplings, out to 8.8 Å, which take in those of longer bonds. The fit misses the energies by 0.02 meV per spin, where those energies span 1.1 meV per spin. So large a misfit could hide weak couplings that matter, so the results are rough. The spins are Pu 4.0 μB, by the orders' net moments. Spin–orbit coupling is left out, and the functional describes the f moments of Pu badly, so what follows may be far from the truth.", "The chief couplings in meV, each with the first atom's number of such neighbours: Pu–Pu +0.09 (4 at 6.74 Å), +0.22 (2 at 6.93 Å), +0.21 (2 at 6.93 Å), −0.11 (2 at 7.90 Å), +0.06 (4 at 8.76 Å).", "All of one atom's couplings add up to: Pu +1.19 meV.", "In the model this order is stable against every small turn, so no spiral, canting or other order lies lower.", "In a classical Monte Carlo (UppASD) it orders at 3.4 K, against 4.6 K in mean field. The Curie–Weiss temperature is +4.6 K for these classical spins.", "Magnons, by UppASD's linear spin-wave theory without anisotropy: their band is 1.1 meV wide, and the stiffness D of ħω = Dq² is 4.3 meV Å², the geometric mean of three principal values that run from 2.1 to 8.0. That is an exchange stiffness A of 0.03 pJ/m.", "The remaining notes are on the crystal's structure and ground state.", "The ground state's moments on plutonium are the spins alone, without the orbital moments that spin–orbit coupling brings. The real moments on plutonium, and their order, may be quite different, or they may vanish.", "The magnetic order is undecided, since the lowest states are too close to rank with confidence.", "The gap depends on the order: in r²SCAN+rVV10 and on the same k-points, another state, with opposed spins and no net moment, has a gap that is 0.07 eV wider."]}, "run_times": {"this_property": ["r²SCAN+rVV10 single point, 16 runs (spin-polarised): from 40 s (16 atoms, 40 k-points) to 4.0 min (32 atoms, 20 k-points) on 16 vCPUs (Intel Xeon), summing to 32 min.", "UppASD, classical Heisenberg Monte Carlo temperature scan with the model's ground state and spin waves (1 spin and 7 couplings per cell, supercells of some thousands of spins): 22 s on 16 vCPUs (AMD EPYC).", "Together these used 8.5 vCPU-hours."]}}